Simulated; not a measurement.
{"formula": "BeSe", "space_group": "F-43m", "property": "point defect", "of": {"defect": "F on Se's site"}, "method": {"name": "HSE06 supercell at one k-point, with the atoms held where r²SCAN left them after a search in PBEsol, and corrected for its size", "program": "VASP 6.6.1, with our DFT code for the band gap and the permittivities, and pydefect 0.10.1 for the correction", "known_error": "Twenty donors' levels were 0.13 eV from measured ones on average, but the eight deeper than 0.1 eV were 0.3 off and the worst 1.2."}, "notes": ["Only the nearest neighbours are listed, so longer bonds may be left out.", "The remaining notes are on the crystal's structure and ground state.", "The gap in r²SCAN is typically 20 to 30% too narrow, by our tests."], "caution": "Some of these results are doubtful; see the notes after them.", "structure": {"cell": {"a": 5.162}, "sites": [["Be", "4a", 0, 0, 0], ["Se", "4c", 0.25, 0.25, 0.25]], "relaxed_in": "r²SCAN", "starting_structure": "a calculated one from the Materials Project"}, "values": {"host_band_gap_eV": 3.49, "stable_charges": [1, 0, -1], "transition_levels": [{"charges": "+1/0", "above_valence_band_eV": 2.82, "below_conduction_band_eV": 0.67}, {"charges": "0/-1", "above_valence_band_eV": 2.98, "below_conduction_band_eV": 0.51}]}, "ground_state": {"method": "r²SCAN", "program": "our DFT code", "energy_above_hull_meV_per_atom": 0, "magnetic_order": "none"}, "notes_on_the_results": {"notes": ["Charges from +1 to −3 were calculated, in a supercell of 54 atoms whose images lie 11.0 Å apart. There, at one mean-value k-point, away from Γ, VASP relaxed 18 defect structures with PBEsol, and then, with r²SCAN, the best at each charge that the defect held. A relaxation stops, often at its first step in the second functional, once it is predicted to gain under 4 meV more in the first or 8 meV in the second, and that gain is counted. One that runs out of steps may have up to 50 meV left. The size correction (after Kumagai and Oba) uses a static permittivity of 7.5.", "VASP then ran HSE06 on four of the defect's structures and on the perfect cell, with the atoms held. Those are the states that were stable in r²SCAN or might become so, and the hybrid hasn't tested any other charge. The valence-band top is the perfect cell's highest level, moved by r²SCAN's step from its k-point to the true top, and the gap of 3.5 eV is HSE06's by our DFT code.", "As the Fermi level rises through the gap, the defect's charge goes from +1 to 0, then −1. (+1/0) lies 2.82 eV above the valence-band top and 0.67 eV below the conduction-band bottom. (0/−1) lies 2.98 eV above the valence-band top and 0.51 eV below the conduction-band bottom.", "Counting from the valence-band top, the study from r²SCAN's energies, in the same gap, has (+1/0) at 2.55 eV; (0/−1) unsettled at 3.17 eV. That study's energy at a charge of 0 isn't plain r²SCAN's, whose self-interaction tends to spread a carrier. The trapped electron's energy is taken from its orbital, as calculated in the same structure without that carrier. Not all of that study's levels are settled.", "At a charge of +1, it has 2 Be at 1.64 Å, where Se had 4 Be at 2.24 Å, and lies 0.7 Å off the site. At a charge of 0, with one unpaired electron and 62% of the atoms' spin on two Be, it has 2 Be at 1.62 Å, where Se had 4 Be at 2.24 Å, and lies 0.9 Å off the site. At a charge of −1, it has 2 Be at 1.59 Å, where Se had 4 Be at 2.24 Å, and lies 1.1 Å off the site, and 2 Be atoms have moved 0.6 to 0.8 Å off their sites.", "With self-interaction taken out, the study in r²SCAN traps an electron 0.94 eV from the conduction-band bottom, at a charge of 0. Methods can differ by half an eV or more on such a carrier, even on one structure.", "The charge 0 is stable by only 0.08 eV, which is within this method's error, so it may not be stable at all. HSE06 often makes so wide a gap too narrow, by a few tenths of an eV or, in the widest, by over 2 eV, so levels may lie further from one edge or both than is given, and one just inside the true gap may be missed."]}, "run_times": {"this_property": ["Our DFT code, r²SCAN single point (2 atoms, 7×7×7 k-mesh): 6 s on 4 vCPUs (Intel Xeon).", "Our DFT code, HSE06 single point with band energies (2 atoms, 5×5×5 k-mesh, bands at 2 k-points): 7 s on 16 vCPUs (Intel Xeon).", "Our DFT code, r²SCAN single point with band energies (2 atoms, 8×8×8 k-mesh, bands at 4 k-points): 5 s on 4 vCPUs (Intel Xeon).", "Our DFT code, r²SCAN DFPT Γ-point phonons, permittivity and Born charges with their ground state (2 atoms, 7×7×7 k-mesh, 7×7×7 k-mesh for the density and further k-points of its own for the field's response): 4 s on 4 vCPUs (AMD EPYC).", "pydefect, finite-size charge corrections, 25 runs: 1 to 3 s each on 4 vCPUs, summing to 53 s.", "Its runs, timed or not, include those on the perfect crystal, and the semilocal search for the defect's structures."]}}